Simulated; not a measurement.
{"formula": "Mg2Pd6P", "space_group": "Immm", "property": "relaxed structure and formation energy", "method": {"name": "r²SCAN", "program": "dft", "known_error": "On alloys and other crystals with few anions or none in our tests, it missed measured formation enthalpies by 0.05 eV per atom and volumes by 1.5% on average. Its competing phases and elements may have used any of our builds. Put on one zero, their energies agreed within 0.13 meV per atom in nine of ten, but about one magnetic run in fifty ended in another state."}, "notes": ["A learned potential took the relaxation's first steps, and DFT finished it. No distortion of lower symmetry was looked for, except any that an order of spins or orbitals brings, so the crystal may be unstable against one.", "The hull is built from a list of measured and predicted phases of these elements, in the same method. Most of those were relaxed by a learned potential and then loosely by DFT, which in a few left the potential's cell as it was.", "In our tests the cohesive energies of 22 transition metals missed by 0.4 eV per atom on average, and a compound carries its elements' errors in proportion.", "The states at the Fermi level are averaged over about 0.1 eV.", "A label such as Pd1 counts that element's sites, in the structure's order.", "The formation energy is relative to hcp Mg, fcc Pd (ferromagnetic in r²SCAN, unlike the real metal; the moments lower that metal by about 10 meV per Pd atom) and black P (measured enthalpies usually start from red P or else from white P, which lies higher)."], "caution": "Some of these results are doubtful; see the notes after them.", "values": {"formation_energy_eV_per_atom": -0.609, "energy_above_hull_meV_per_atom": 23, "cohesive_energy_eV_per_atom": 4.1, "band_gap_eV": 0.0, "states_at_fermi_level_per_eV_per_atom": 0.44, "unenhanced_sommerfeld_coefficient_mJ_per_K2_per_mol_of_atoms": 1.04, "density_g_per_cm3": 8.3, "volume_Å3_per_atom": 15.96, "magnetic_order": "none", "dimensions_of_bonding": 3, "is_polar": false, "nearest_neighbours_Å": {"Pd–P": 2.21, "Mg–Pd": 2.9}, "neighbours": {"Mg": "12 Pd at 2.90 to 2.99 Å [cuboctahedron]", "Pd1": "1 P at 2.21 Å, 4 Pd at 2.76 Å and 4 Mg (2 at 2.90 and 2 at 2.99 Å)", "Pd2": "1 P at 2.21 Å, 8 Pd at 2.76 to 3.20 Å and 4 Mg (2 at 2.94 and 2 at 2.95 Å)", "P": "6 Pd at 2.21 Å [PPd₆ octahedron, angles 87 to 93°]"}, "lowest_mixture_of_other_formulas": [{"formula": "MgPd5P", "space_group": "P4/mmm", "share_of_atoms": 0.778, "formation_energy_eV_per_atom": -0.608, "structure_is_from": "the Materials Project"}, {"formula": "MgPd", "space_group": "Pm-3m", "share_of_atoms": 0.222, "formation_energy_eV_per_atom": -0.717, "structure_is_from": "the Materials Project"}], "energy_above_that_mixture_meV_per_atom": 23}, "structure": {"cell": {"a": 5.797, "b": 5.969, "c": 8.302}, "sites": [["Mg", "4i", 0, 0, 0.2474], ["Pd", "4j", 0.5, 0, 0.2657], ["Pd", "8n", 0.2379, 0.2684, 0], ["P", "2b", 0, 0.5, 0.5]], "relaxed_in": "r²SCAN", "before_relaxation": {"source": "a calculated one from the Alexandria database", "space_group": "Immm", "cell": {"a": 5.768, "b": 6.092, "c": 8.386}, "sites": [["Mg", "4i", 0, 0, 0.2451], ["Pd", "4j", 0.5, 0, 0.2652], ["Pd", "8n", 0.2403, 0.2713, 0], ["P", "2b", 0, 0.5, 0.5]]}}, "notes_on_the_results": {"notes": ["In a separate calculation of its elastic constants at 0 K, a strain lowered the structure's energy, so it came out mechanically unstable. These values are for it undistorted.", "Another structure of this formula, one from Alexandria in space group Fm-3m, is level with the crystal, and has nearly the same volume.", "No lower state came from starting with parallel spins."]}, "run_times": {"relaxation_and_ground_state": ["The learned potential PET-MAD, first guess at the structure, which DFT may not use (9 atoms): 15 s on 4 vCPUs (AMD EPYC).", "r²SCAN single point, 4 runs (9 atoms): from 7 s (6×6×6 k-mesh, light settings) to 23 s (6×6×6 k-mesh, spin-polarised, light settings) on 4 vCPUs, summing to 54 s.", "r²SCAN relaxation, 2 runs (9 atoms): 30 s (576 k-points, 6 steps) and 41 s (288 k-points, 7 steps) on 4 vCPUs.", "r²SCAN single point with band energies (9 atoms, 300 k-points, bands at 244 k-points): 69 s on 4 vCPUs (Intel Xeon Platinum 8175M).", "Together these used 14 vCPU-minutes."]}}